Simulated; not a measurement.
{"formula": "BaTiO3", "space_group": "C222_1", "property": "point defect", "of": {"defect": "Ti vacancy", "site": ["Ti", "8c", 0.0237, 0.3314, 0.8461]}, "method": {"name": "r²SCAN supercell at one k-point, searched from several starting structures in PBEsol, corrected for its size, and set against HSE06's band edges", "program": "VASP 6.6.1, with our DFT code for the band edges and the permittivity, and pydefect 0.10.1 for the correction"}, "notes": ["Charges from +2 to −4 were calculated, in a supercell of 90 atoms whose images lie 9.9 Å apart. There, at one mean-value k-point, away from Γ, VASP relaxed 63 defect structures with PBEsol, and then, with r²SCAN, the best at each charge that the defect held. A relaxation stops, often at its first step in the second functional, once it is predicted to gain under 4 meV more in the first or 8 meV in the second, and that gain is counted. One that runs out of steps may have up to 50 meV left. The size correction (after Kumagai and Oba) uses a static permittivity taken as 29 to over 200 by axis. In our DFT code's perturbation theory with r²SCAN a polar vibration is too near zero in frequency to fix the permittivity, and that vibration is taken as real and very soft. Of two sites it is on the one that is lowest at a charge of −4, by 1.12 eV in PBEsol. Its other charges were started only there, and on another site its levels may differ.", "At a charge of −2 or above, the vacancy's holes can bond the anions around it in many ways. So further starting structures brought those anions together, or moved one towards the empty site. The most promising new structures, if any, were also relaxed in r²SCAN, and count where it finds them clearly lower. A still lower one isn't ruled out.", "The remaining notes are on the crystal's structure and ground state.", "The crystal lies 6 meV per atom above another structure of this formula, a measured one (COD 9016624) in space group R3m.", "A real form can lie above another if it is made at high pressure or temperature. DFT can also misrank two forms, as r²SCAN puts rutile above anatase, and hcp Co above bcc.", "The gap in r²SCAN is typically 20 to 30% too narrow, by our tests."], "values": {"host_band_gap_eV": 3.6, "stable_charges": [2, 1, 0, -4], "further_charges_may_be_stable": true, "transition_levels": [{"charges": "+2/+1", "above_valence_band_eV": 0.55, "below_conduction_band_eV": 3.05}, {"charges": "+1/0", "above_valence_band_eV": 0.82, "below_conduction_band_eV": 2.78}, {"charges": "0/-4", "above_valence_band_eV": 1.07, "below_conduction_band_eV": 2.53}], "formation_energy_with_fermi_level_at_valence_band_top_eV": {"+2": 2.61, "+1": 3.16, "0": 3.98, "-1": 5.16, "-2": 6.14, "-4": 8.28}, "formation_energy_with_fermi_level_in_mid_gap_eV": 1.08, "growth_for_these_energies": {"favours_the_defect": "most", "chemical_potentials_from_elements_at_0_K_eV": {"Ti": -8.81}, "in_equilibrium_with": ["O₂ gas at 1000 K and 1 bar", "solid Ba₄Ti₃O₁₀ from the Materials Project"]}, "opposite_growth": {"chemical_potentials_from_elements_at_0_K_eV": {"Ti": -0.29}, "in_equilibrium_with": ["solid Ba₄Ti₃O₁₀ from the Materials Project", "solid Ti₂O from the Materials Project"], "adds_to_formation_energy_eV": 8.52}, "unpaired_electrons": {"+2": 0, "+1": 1, "0": 0, "-4": 0}}, "structure": {"cell": {"a": 5.764, "b": 9.914, "c": 13.987}, "sites": [["Ba", "4b", 0, 0.0009, 0.25], ["Ba", "8c", 0.0146, 0.3343, 0.0966], ["Ti", "4a", 0.0271, 0, 0], ["Ti", "8c", 0.0237, 0.3314, 0.8461], ["O", "4b", 0, 0.5208, 0.25], ["O", "8c", 0.0004, 0.1644, 0.9196], ["O", "8c", 0.2244, 0.2557, 0.7532], ["O", "8c", 0.2473, 0.0822, 0.0806], ["O", "8c", 0.2489, 0.0844, 0.4191]], "relaxed_in": "r²SCAN", "starting_structure": "a calculated one from the Materials Project"}, "ground_state": {"method": "r²SCAN", "program": "our DFT code", "energy_above_hull_meV_per_atom": 6, "magnetic_order": "none"}, "notes_on_the_results": {"notes": ["Aligned by the mean electrostatic potential, HSE06's valence-band top lies 0.72 eV below r²SCAN's, and its conduction-band bottom 0.42 eV above r²SCAN's, whose gap is 2.47 eV with the supercell's settings. Unless it is said below, a deep level stays put while those edges move, so its depth changes by that edge's shift.", "The level (0/−4) takes more than one electron at once (negative U), and there the charge −1 lies 0.11 eV higher, −2 lies 0.01 eV higher and −3 lies 0.30 eV higher with its hole self-trapped (and its self-interaction taken out).", "At a charge of −4, its 6 nearest O (at first 1.86 to 2.13 Å away) move about 0.2 Å outwards. At a charge of 0, one O atom nearby moves 1.6 Å, into the empty site, and then has 2 O at 1.47 Å. At a charge of +1, with one unpaired electron and 77% of the atoms' spin on four O, one O atom nearby moves 1.6 Å, and then has 2 O at 1.39 Å. At a charge of +2, one O atom nearby moves 1.5 Å, and then has 1 O at 1.36 Å, while one other O atom moves 1.0 Å towards the site, and 4 atoms have between them formed 2 O–O bonds of 1.36 to 1.40 Å.", "At a charge of −2 it or the atoms near it can rearrange, but the best such structure that was found misses being stable by 0.01 eV where it comes nearest: its 6 nearest O (at first 1.86 to 2.13 Å away) move by up to 0.3 Å outwards and 0.2 Å inwards, and two O have formed a bond of 1.50 Å.", "At a charge of 0 the defect can capture an electron from the conduction-band bottom, which frees 2.42 eV. Its luminescence isn't settled, since with the atoms held the charge of −1 didn't stay on the defect, so these numbers are only for information. The atoms then rearrange, by 9.4 amu^½ Å in mass-weighted distance, and give 2.32 eV to phonons, so the emission peaks at 0.10 eV. Of that relaxation, 0.13 eV is the correction for the cell's size, mostly for the ions' polarisation beyond it. The motion and its forces are only those within the cell. An atom moves by 1.5 Å or more, so that distance is too long if a like site lies nearer. By the forces that set off that motion, the phonons' mean energy is 12 meV, and so the Huang–Rhys factor is 187. That makes the band 0.40 eV wide at half its height in the cold, and 0.82 eV at 300 K. The two states' parabolas cross 0.00 eV up, which is the classical barrier to capture without light. Any error in HSE06's gap passes into these energies. This capture is at the level (0/−1), 1.19 eV above the valence-band top and 2.42 eV below the conduction-band bottom. That isn't among the levels above, since the state at a charge of −1 misses being stable by 0.11 eV where it comes nearest. In that state, with one unpaired electron and 80% of the atoms' spin on two O, its 6 nearest O (at first 1.86 to 2.13 Å away) move by up to 0.3 Å outwards and 0.4 Å inwards, and two O have formed a bond of 1.36 Å.", "With the Fermi level at the valence-band top, the formation energy is 7.50 eV at a charge of −3. By these runs that charge is never stable.", "O₂ is taken as no richer than at 1000 K and 1 bar, and all else is at 0 K. With the Fermi level less than 1.53 eV below the conduction-band bottom its energy is below zero, so it would form until it had pushed the Fermi level back.", "The level (+2/+1) lies inside r²SCAN's own valence band, and would leave the gap if it moved with that edge to HSE06's. By this method, the last hole at a charge of +2 and +1 is bound hardly more deeply, if at all, than one that traps itself in the perfect crystal, which gains 0.67 eV with its self-interaction avoided. So it may belong or pass to the host, and those charges may not be stable. Only the nearest neighbours are listed, so longer bonds may be left out. In such a compound of Ti, HSE06's gap may be too wide as well as too narrow, and the levels' depths err with it. The edges' error also passes into the formation energies of charged states, and of those with a shallow or localised carrier."], "on_the_method": {"known_error": "This sort of defect wasn't checked systematically, but donors' levels deeper than 0.1 eV were 0.4 eV from measured ones on average, and anion vacancies' 0.6 eV; formation energies were 0.5 eV off for Schottky and Frenkel pairs, nearly all in halides, and a like calculation of neutral oxygen vacancies was 0.8 eV off."}}, "run_times": {"this_property": ["Our DFT code, r²SCAN single point (30 atoms, 24 k-points): 22 s on 4 vCPUs (AMD EPYC).", "Our DFT code, HSE06 single point (30 atoms, 32 k-points): 3.1 min on 16 vCPUs (AMD EPYC).", "Our DFT code, r²SCAN single point with band energies (30 atoms, 75 k-points, bands at 4 k-points): 14 s on 16 vCPUs (AMD EPYC).", "Our DFT code, r²SCAN DFPT Γ-point phonons, permittivity and Born charges with their ground state (30 atoms, 48 k-points, further k-points of its own for the field's response): 2.5 min on 16 vCPUs (AMD EPYC).", "Our DFT code, r²SCAN DFPT Γ-point phonons with their ground state (30 atoms, 192 k-points): 8.7 min on 16 vCPUs (AMD EPYC).", "pydefect, finite-size charge corrections, 60 runs: 2 to 10 s each on 4 vCPUs, summing to 3.3 min.", "Its runs, timed or not, include those on the perfect crystal, and any on an element, but not those behind its hull of competing phases."]}}